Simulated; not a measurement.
{"formula": "CdSnP14", "space_group": "Pnma", "property": "orbital make-up of the electronic states", "method": {"name": "r²SCAN, with Löwdin's projections of the states", "program": "our DFT code", "known_error": "In our tests on 61 crystals, our DFT code and VASP agreed within 0.05 eV on a centre and 1 point on a share nine times in ten, but another choice of orbitals often changes a share by 10 to 60% of itself, and typically moves a centre by 0.1 eV, or by 0.3 for an early metal's d and 0.7 for a metal's p."}, "notes": ["Our DFT code projects the states on free atoms' orbitals, made orthogonal by Löwdin's method, and our own script averages over energy, so counts and shares are approximate.", "A shell's centre is the mean energy of the middle 80% of its filled states, over all its element's atoms, and its marks are the means around their 10% and 90% points. Its count includes its share of the bonds, so a formally empty shell has one too.", "In our tests against measurement (in arXiv:1505.05245 and arXiv:2007.11150), r²SCAN put the d states of Zn and Cd 1.6 to 3.2 eV too high.", "Energies are from the valence-band top, and states are counted down to −17 eV. A shell may have gaps between its marks, so its centre is a mean and needn't be a level. Weight in a distant band can pull a mark far out, and the centre too.", "The shares of the highest filled and the lowest empty state are means over any states that are degenerate with them. Those within 0.3 eV can differ, since a flatter band nearby can outweigh that state.", "The rest of the states lies in shells that aren't named, such as most elements' outer s, or in no orbital, as between the atoms. Most metals' empty p shells aren't projected on, so their neighbours' counts and shares take in part of that weight.", "These states are calculated without spin–orbit coupling, which would split Sn 5p.", "The remaining notes are on the crystal's structure and ground state.", "The gap in r²SCAN is typically 20 to 30% too narrow, by our tests."], "structure": {"cell": {"a": 13.253, "b": 9.841, "c": 11.062}, "sites": [["Cd", "4c", 0.1792, 0.25, -0.0044], ["Sn", "4c", 0.3315, 0.25, 0.6002], ["P", "4c", 0.0267, 0.25, 0.8372], ["P", "4c", 0.0904, 0.25, 0.393], ["P", "4c", 0.3281, 0.25, 0.8439], ["P", "4c", 0.452, 0.25, 0.2237], ["P", "8d", 0.024, 0.5758, 0.8473], ["P", "8d", 0.0594, 0.082, 0.7115], ["P", "8d", 0.0808, 0.5784, 0.4102], ["P", "8d", 0.139, 0.0458, 0.1356], ["P", "8d", 0.18, 0.0763, 0.3251]], "relaxed_in": "r²SCAN", "starting_structure": "a calculated one from the Materials Project"}, "values": {"filled_shells": {"Cd 4d": {"electrons_per_atom": 10.0, "centre_eV": -8.58, "lower_mark_eV": -9.0, "upper_mark_eV": -7.9}, "Sn 5s": {"electrons_per_atom": 1.8, "centre_eV": -5.39, "lower_mark_eV": -9.2, "upper_mark_eV": -0.9}, "Sn 5p": {"electrons_per_atom": 2.0, "centre_eV": -2.79, "lower_mark_eV": -9.3, "upper_mark_eV": -0.4}, "P 3p": {"electrons_per_atom": 3.4, "centre_eV": -3.86, "lower_mark_eV": -9.8, "upper_mark_eV": -1.0}}, "shares_within_0.3_eV_of_the_valence_band_top_percent": {"P 3p": 73, "Sn 5p": 11, "Sn 5s": 8, "Cd 4d": 1, "the rest": 7}, "shares_within_0.3_eV_of_the_conduction_band_bottom_percent": {"P 3p": 68, "Sn 5p": 5, "the rest": 27}, "shares_of_the_highest_filled_state_percent": {"P 3p": 77, "Sn 5s": 8, "Sn 5p": 8, "Cd 4d": 1, "the rest": 6}, "shares_of_the_lowest_empty_state_percent": {"P 3p": 75, "the rest": 24}}, "ground_state": {"method": "r²SCAN", "program": "our DFT code", "energy_above_hull_meV_per_atom": 0, "magnetic_order": "none"}, "run_times": {"this_property": ["Our DFT code, r²SCAN single point with density of states (64 atoms, 3×3×3 k-mesh, 150-point k-mesh for the density of states): 3.1 min on 16 vCPUs (AMD EPYC)."]}}